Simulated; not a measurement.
{"formula": "Ta2Al", "space_group": "P4_2/mnm", "property": "relaxed structure and ground state", "method": {"name": "rVV10", "program": "VASP 6.6.1", "in_general": "The crystal is relaxed with density functional theory in VASP, a plane-wave PAW code, using rVV10, a nonlocal van der Waals functional, with spin. DFT starts from a learned potential's guess (PET-MAD or PET-OMat) where that lies near the starting structure, and from the starting structure too where the guess goes far. A few collinear magnetic orders are tried wherever a moment survives, and the relaxation keeps the starting symmetry unless such an order lowers it. All this is at 0 K, for perfectly ordered crystals, without zero-point energy, spin–orbit coupling or a Hubbard U. VASP gives the energies, forces and stresses, and our own optimiser moves the atoms and the cell, with the stress corrected for the finite cutoff."}, "structure": {"cell": {"a": 9.976, "c": 5.244}, "sites": [["Ta", "4f", 0.398, 0.398, 0], ["Ta", "8i", 0.1294, 0.4642, 0], ["Ta", "8j", 0.1817, 0.1817, 0.2515], ["Al", "2a", 0, 0, 0], ["Al", "8i", 0.0664, 0.7379, 0]], "relaxed_in": "rVV10", "starting_structure": "a calculated one from the Materials Project", "before_relaxation": {"space_group": "P4_2/mnm", "cell": {"a": 9.905, "c": 5.195}, "sites": [["Ta", "4f", 0.398, 0.398, 0], ["Ta", "8i", 0.1292, 0.4642, 0], ["Ta", "8j", 0.1814, 0.1814, 0.2518], ["Al", "2a", 0, 0, 0], ["Al", "8i", 0.0664, 0.7376, 0]]}}, "values": {"volume_Å3_per_atom": 17.4, "density_g_per_cm3": 12.37, "formation_energy_eV_per_atom": -0.244, "band_gap_eV": 0.0, "magnetic_order": "none"}, "notes_on_the_results": {"notes": ["Relaxed Ta₂Al: space group P4_2/mnm, 30 atoms in the primitive cell, 17.40 Å³ per atom, 12.37 g/cm³", "Neighbours: Ta1 has 9 Ta at 2.76 to 3.32 Å and 6 Al (2 at 2.99 and 4 at 3.09 Å). Ta2 has 10 Ta (2 at 2.68 to 2.76 and 8 at 3.16 to 3.23 Å) and 4 Al (1 at 2.80, 1 at 2.81 and 2 at 2.85 Å). Ta3 has 9 Ta (2 at 2.61 to 2.64 and 7 at 3.16 to 3.32 Å) and 5 Al (1 at 2.88, 2 at 2.89 and 2 at 2.92 Å). Al1 has 4 Al at 2.70 Å and 8 Ta (4 at 2.88 and 4 at 2.99 Å) [icosahedron]. Al2 has 2 Al at 2.70 and 2.76 Å and 10 Ta at 2.80 to 3.09 Å [icosahedron].", "Formation energy: −0.244 eV per atom, from bcc Ta (space group Im-3m) and fcc Al (space group Fm-3m).", "Magnetism: no moments. No lower state came from starting with parallel spins.", "Band gap (rVV10): none, so it is a metal. The density of states at the Fermi level, averaged over about 0.1 eV, is 0.58 per eV per atom."]}, "run_times": {"this_calculation": ["The learned potential PET-MAD, first guess at the structure, which DFT may not use (30 atoms): 12 s on 4 vCPUs (Intel Xeon).", "VASP, rVV10 single point, 4 runs (30 atoms): from 2.4 min (54 k-points, light settings) to 7.8 min (80 k-points) on 32 vCPUs, summing to 18 min.", "The learned potential PET-OMat, finite-difference Hessian to precondition DFT's relaxation (30 atoms): 18 s on 4 vCPUs (AMD EPYC).", "VASP, rVV10 relaxation (30 atoms, 54 k-points, 4 steps): 13 min on 32 vCPUs (AMD EPYC).", "VASP, rVV10 single point with band energies (30 atoms, 80 k-points, bands at 54 k-points): 17 min on 32 vCPUs (Intel Xeon).", "Together these used 26 vCPU-hours."]}}